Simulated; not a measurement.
{"formula": "BaZrS3", "space_group": "Pnma", "property": "Raman spectrum", "method": {"name": "harmonic modes at Γ, from force constants by displacements in r²SCAN+rVV10, and Born charges and Raman tensors by perturbation theory in r²SCAN, with Placzek's formula for a powder's areas at 532 nm and 300 K, off resonance", "program": "The DFT code, with our own scripts for the modes, their symmetries and their areas", "known_error": "In our tests on 40 insulators, half of 110 measured Raman lines were met within 1.4%, and nine in ten within 7%; the line of largest area was the one that is measured strongest in 8 of 10 crystals (whose spectra we took from memory), and no efficiency was set against a measured one."}, "notes": ["Strongest means of largest area. Widths aren't calculated, and a narrow line may stand taller.", "Only a few kinds of bond are examined in naming a mode's motion, so it may also stretch others.", "The remaining notes are on the crystal's structure and ground state.", "The gap in r²SCAN+rVV10 is typically 20 to 30% too narrow, by our tests."], "caution": "Some of these results are doubtful; see the notes after them.", "values": {"lines_allowed_by_symmetry": 24, "strongest_line_cm-1": 217, "strongest_line_percent_of_area": 20, "strongest_line_efficiency_1e-9_per_cm_per_sr": 580, "total_efficiency_1e-9_per_cm_per_sr": 2900, "lines": [{"frequency_cm-1": 58, "symmetry": "Ag", "area_percent_of_strongest": 23, "kinetic_energy_and_motion": "Ba 90%"}, {"frequency_cm-1": 65, "symmetry": "B2g", "area_percent_of_strongest": 62, "kinetic_energy_and_motion": "Ba 94%"}, {"frequency_cm-1": 78, "symmetry": "Ag", "area_percent_of_strongest": 8, "kinetic_energy_and_motion": "Ba 76%, S 24%"}, {"frequency_cm-1": 79, "symmetry": "B3g", "area_percent_of_strongest": "<1", "kinetic_energy_and_motion": "Ba 99%"}, {"frequency_cm-1": 83, "symmetry": "B2g", "area_percent_of_strongest": 5, "kinetic_energy_and_motion": "Ba 95%"}, {"frequency_cm-1": 84, "symmetry": "B1g", "area_percent_of_strongest": "<1", "kinetic_energy_and_motion": "Ba 66%, S 34%"}, {"frequency_cm-1": 92, "symmetry": "B2g", "area_percent_of_strongest": 38, "kinetic_energy_and_motion": "S 96%"}, {"frequency_cm-1": 98, "symmetry": "Ag", "area_percent_of_strongest": 51, "kinetic_energy_and_motion": "S 77%, Ba 23%"}, {"frequency_cm-1": 112, "symmetry": "B1g", "area_percent_of_strongest": "<1", "kinetic_energy_and_motion": "S 71%, Ba 29%"}, {"frequency_cm-1": 144, "symmetry": "Ag", "area_percent_of_strongest": 86, "kinetic_energy_and_motion": "S 97%"}, {"frequency_cm-1": 166, "symmetry": "B3g", "area_percent_of_strongest": "<1", "kinetic_energy_and_motion": "S 100%"}, {"frequency_cm-1": 168, "symmetry": "Ag", "area_percent_of_strongest": 21, "kinetic_energy_and_motion": "S 94%"}, {"frequency_cm-1": 176, "symmetry": "B2g", "area_percent_of_strongest": "<1", "kinetic_energy_and_motion": "S 97%"}, {"frequency_cm-1": 179, "symmetry": "B1g", "area_percent_of_strongest": 1, "kinetic_energy_and_motion": "S 95%"}, {"frequency_cm-1": 209, "symmetry": "B2g", "area_percent_of_strongest": 10, "kinetic_energy_and_motion": "S 98%"}, {"frequency_cm-1": 213, "symmetry": "B3g", "area_percent_of_strongest": 8, "kinetic_energy_and_motion": "S 99%"}, {"frequency_cm-1": 217, "symmetry": "Ag", "area_percent_of_strongest": 100, "kinetic_energy_and_motion": "S 98%"}, {"frequency_cm-1": 226, "symmetry": "B2g", "area_percent_of_strongest": 66, "kinetic_energy_and_motion": "S 98%"}, {"frequency_cm-1": 291, "symmetry": "B3g", "area_percent_of_strongest": 6, "kinetic_energy_and_motion": "S 100%; stretches Zr–S"}, {"frequency_cm-1": 292, "symmetry": "B1g", "area_percent_of_strongest": 2, "kinetic_energy_and_motion": "S 100%; stretches Zr–S"}, {"frequency_cm-1": 305, "symmetry": "Ag", "area_percent_of_strongest": 14, "kinetic_energy_and_motion": "S 100%; stretches Zr–S"}, {"frequency_cm-1": 395, "symmetry": "B1g", "area_percent_of_strongest": 2, "kinetic_energy_and_motion": "S 99%; stretches Zr–S"}, {"frequency_cm-1": 409, "symmetry": "B2g", "area_percent_of_strongest": "<1", "kinetic_energy_and_motion": "S 100%; stretches Zr–S"}, {"frequency_cm-1": 428, "symmetry": "B3g", "area_percent_of_strongest": "<1", "kinetic_energy_and_motion": "S 100%; stretches Zr–S"}], "optical_modes_by_where_symmetry_allows_them": {"Raman": "7Ag + 5B1g + 7B2g + 5B3g", "infrared": "9B1u + 7B2u + 9B3u", "neither Raman nor infrared": "8Au"}, "mean_electronic_permittivity": 8.26}, "structure": {"cell": {"a": 7.098, "b": 9.993, "c": 7.011}, "sites": [["Ba", "4c", 0.0467, 0.25, 0.4902], ["Zr", "4a", 0, 0, 0], ["S", "4c", 0.4951, 0.25, 0.5633], ["S", "8d", 0.2105, 0.533, 0.7105]], "relaxed_in": "r²SCAN+rVV10", "starting_structure": "a calculated one from the Materials Project"}, "ground_state": {"method": "r²SCAN+rVV10", "program": "dft", "energy_above_hull_meV_per_atom": 0, "magnetic_order": "none"}, "notes_on_the_results": {"notes": ["The line at 144 cm⁻¹ is 86% as strong as the strongest, so a small error could make them change places.", "In the vibration at 217 cm⁻¹, with the largest move of an atom taken as 0.1 Å, the first-order changes of length include −0.01 to +0.02 Å for Zr–S (2.54 to 2.55 Å long) and −0.11 to +0.05 Å for Ba–S (3.15 to 3.43 Å long, and changing most at 3.15).", "For the three strongest lines, the sites with at least 15% of the kinetic energy are: S1 (55%) and S2 (44%) in the Ag line at 217 cm⁻¹; S1 (54%) and S2 (43%) in the Ag line at 144 cm⁻¹; S2 (95%) in the B2g line at 226 cm⁻¹. An element's sites are numbered in the structure's order.", "With a least direct gap of only 1.33 eV in r²SCAN+rVV10, the Raman strengths are rough, and in our test a gap of 1.2 eV gave ZnO the wrong strongest line. They grow fast as a gap narrows, so any error in the gap shows in them, and a laser of 2.33 eV that is near the real gap, or above it, gives other strengths, by resonance.", "A separate calculation of its harmonic spectrum, by frozen waves, found no imaginary mode at its own wavevectors."]}, "run_times": {"this_property": ["r²SCAN+rVV10 finite-difference Γ-point phonons with their ground state (20 atoms, 72 k-points): 3.2 min on 16 vCPUs (AMD EPYC).", "r²SCAN DFPT permittivity and Born charges with their ground state (20 atoms, 72 k-points, further k-points of its own for the field's response): 1.7 min on 16 vCPUs (AMD EPYC).", "r²SCAN DFPT Raman tensors and χ⁽²⁾ with their ground state (20 atoms, 48 k-points, 245-point k-mesh for the density and further k-points of its own for the field's response): 14 min on 16 vCPUs (AMD EPYC).", "Together these used 4.9 vCPU-hours."]}}